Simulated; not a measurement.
{"formula": "Mn4ZnInN2", "space_group": "P-6m2", "property": "altermagnetism and spin splitting", "method": {"name": "r²SCAN", "program": "dft", "known_error": "Its classing of a given order agreed with a second analysis for all 137 antiferromagnets in our tests, so it is as sure as the calculated order and structure."}, "notes": ["These values belong to the calculated collinear order, which may well not be the real one, and another order would have others.", "The remaining notes are on the crystal's structure and ground state.", "A non-collinear magnetic order, of which none was calculated, may be lower.", "r²SCAN can give a metal moments that are too large, or that the real one lacks, and can choose the wrong order.", "r²SCAN's large moments on Mn made several metals' volumes over 5% too large in our tests."], "caution": "The crystal's structure or ground state is in some doubt; see the notes after the results.", "values": {"is_altermagnet": false, "largest_spin_moment_within_a_sphere_μB": 3.33, "best_other_order_less_best_altermagnet_meV_per_magnetic_atom": -95}, "structure": {"cell": {"a": 3.008, "c": 13.571}, "sites": [["Mn", "2g", 0, 0, 0.3229], ["Mn", "2h", "1/3", "2/3", 0.1557], ["Zn", "1a", 0, 0, 0], ["In", "1d", "1/3", "2/3", 0.5], ["N", "2i", "2/3", "1/3", 0.2406]], "relaxed_in": "r²SCAN", "starting_structure": "a calculated one from the Open Quantum Materials Database"}, "ground_state": {"method": "r²SCAN", "program": "dft", "energy_above_hull_meV_per_atom": 50, "magnetic_order": "antiferromagnetic"}, "notes_on_the_results": {"notes": ["In the calculated order, spins are opposed in 2/3 of the Mn1–Mn2 pairs at 2.86 Å and in 2/3 of the Mn1–Mn1 pairs at 3.01 Å. An element's sites are numbered as they come in the structure. The real crystal's pattern can be another.", "It isn't an altermagnet, since a translation takes one spin's atoms to the other's, which makes the two spins' bands the same at every k-point. Of the orders that were searched, the best altermagnet lies 95 meV per Mn higher. That compares the best order of each sort on the structure and k-points of the search's rougher runs, and so leaves out what each gains by relaxing.", "The remaining notes are on the crystal's structure and ground state.", "In its magnetic order, a distortion strains the crystal by up to 2.0% and shifts atoms by up to 0.09 Å, which is averaged out in the structure that is given."]}}